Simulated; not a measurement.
{"formula": "MgO", "space_group": "Ibam", "property": "electric field gradients and quadrupole couplings", "method": {"name": "r²SCAN", "program": "dft", "known_error": "In our tests on 74 crystals, 83 quadrupole couplings of various elements lay typically 10% from the measured ones, and within 25% four times in five, though small ones can be far off."}, "notes": ["The gradients are for atoms at rest. Vzz is the tensor's principal value of largest size. A coupling is the size of eQVzz/h, for the isotope's tabulated quadrupole moment Q (Stone, IAEA, INDC(NDS)-0833, 2021). A site's number counts its element's sites in the structure's order.", "The remaining notes are on the crystal's structure and ground state.", "The gap in r²SCAN is typically 20 to 30% too narrow, by our tests."], "values": {"sites": {"Mg1": {"Vzz_1e21_V_per_m2": 0.159, "asymmetry": 0.0, "Vzz_axis": "at 82° to its shortest bond (to O)", "isotope": "25Mg", "quadrupole_coupling_size_MHz": 0.764, "highest_NQR_line_MHz": 0.229}, "Mg2": {"Vzz_1e21_V_per_m2": -0.23, "asymmetry": 0.57, "Vzz_axis": "along c (towards a neighbouring O)", "isotope": "25Mg", "quadrupole_coupling_size_MHz": 1.12, "highest_NQR_line_MHz": 0.318}, "Mg3": {"Vzz_1e21_V_per_m2": 2.22, "asymmetry": 0.52, "Vzz_axis": "at 86° to its shortest bond (to O)", "isotope": "25Mg", "quadrupole_coupling_size_MHz": 10.7, "highest_NQR_line_MHz": 3.06}, "O1": {"Vzz_1e21_V_per_m2": -0.95, "asymmetry": 0.23, "isotope": "17O", "quadrupole_coupling_size_MHz": 0.588, "highest_NQR_line_MHz": 0.175}, "O2": {"Vzz_1e21_V_per_m2": -0.8, "asymmetry": 0.14, "isotope": "17O", "quadrupole_coupling_size_MHz": 0.493, "highest_NQR_line_MHz": 0.147}, "O3": {"Vzz_1e21_V_per_m2": 1.3, "asymmetry": 0.55, "isotope": "17O", "quadrupole_coupling_size_MHz": 0.807, "highest_NQR_line_MHz": 0.23}}}, "structure": {"cell": {"a": 6.083, "b": 21.391, "c": 4.168}, "sites": [["Mg", "8j", 0.165, 0.1282, 0], ["Mg", "8j", 0.1657, 0.2906, 0], ["Mg", "8j", 0.1671, 0.4524, 0], ["O", "8j", 0.1656, 0.8717, 0], ["O", "8j", 0.1658, 0.7094, 0], ["O", "8j", 0.1713, 0.5475, 0]], "relaxed_in": "r²SCAN", "starting_structure": "a calculated one from the Alexandria database"}, "ground_state": {"method": "r²SCAN", "program": "dft", "energy_above_hull_meV_per_atom": 91, "magnetic_order": "none"}, "notes_on_the_results": {"notes": ["The remaining notes are on the crystal's structure and ground state.", "The crystal lies 91 meV per atom above another structure of this formula, a measured one (COD 9006768) in space group Fm-3m."]}, "run_times": {"this_property": ["r²SCAN single point with electric field gradients (24 atoms, 200 k-points): 7 s on 16 vCPUs (AMD EPYC)."]}}